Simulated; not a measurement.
{"formula": "MnCr2GeTe6", "space_group": "R3", "property": "orbital make-up of the electronic states", "method": {"name": "r²SCAN+rVV10, with Löwdin's projections of the states", "program": "our DFT code", "known_error": "In our tests on 61 crystals, our DFT code and VASP agreed within 0.05 eV on a centre and 1 point on a share nine times in ten, but another choice of orbitals often changes a share by 10 to 60% of itself, and typically moves a centre by 0.1 eV, or by 0.3 for an early metal's d and 0.7 for a metal's p."}, "notes": ["Our DFT code projects the states on free atoms' orbitals, made orthogonal by Löwdin's method, and our own script averages over energy, so counts and shares are approximate.", "A shell's centre is the mean energy of the middle 80% of its filled states, over all its element's atoms, and its marks are the means around their 10% and 90% points. Its count includes its share of the bonds, so a formally empty shell has one too.", "Energies are from the Fermi level, and states are counted down to −12 eV, or −17 for Cr 3d, Ge 4s, Ge 4p, Te 5s and Te 5p. A shell may have gaps between its marks, so its centre is a mean and needn't be a level. Weight in a distant band can pull a mark far out, and the centre too.", "Densities of states are of both spins, and are converged to about 5%, except beside narrow peaks and in dips. Those at the Fermi level are averaged over about 0.1 eV, so beside a steep edge they take in its tail.", "The rest of the states lies in shells that aren't named, such as most elements' outer s, or in no orbital, as between the atoms. Most metals' empty p shells aren't projected on, so their neighbours' counts and shares take in part of that weight.", "These states are calculated without spin–orbit coupling, which would split Te 5p.", "The remaining notes are on the crystal's structure and ground state.", "r²SCAN+rVV10 can give a metal moments that are too large, or that the real one lacks, and can choose the wrong order."], "values": {"filled_shells": {"Mn 3d": {"electrons_per_atom": 5.5, "centre_eV": -3.53, "lower_mark_eV": -4.6, "upper_mark_eV": -1.8}, "Cr 3d": {"electrons_per_atom": 4.9, "centre_eV": -2.33, "lower_mark_eV": -4.2, "upper_mark_eV": -1.1}, "Ge 4s": {"electrons_per_atom": 1.7, "centre_eV": -7.78, "lower_mark_eV": -12.5, "upper_mark_eV": -1.3}, "Ge 4p": {"electrons_per_atom": 2.3, "centre_eV": null, "lower_mark_eV": null, "upper_mark_eV": -1.4}, "Te 5s": {"electrons_per_atom": 1.8, "centre_eV": -11.41, "lower_mark_eV": -12.5, "upper_mark_eV": -8.1}, "Te 5p": {"electrons_per_atom": 4.4, "centre_eV": -2.94, "lower_mark_eV": -5.3, "upper_mark_eV": -0.9}}, "states_at_the_fermi_level_per_eV_per_atom": 0.29, "mean_states_per_eV_per_atom_in_ranges_from_the_fermi_level": {"−1.5 to 0 eV": 0.55, "−0.3 to 0 eV": 0.36, "0 to 0.3 eV": 0.33, "0 to 1.5 eV": 0.46}, "shares_at_the_fermi_level_percent": {"Te 5p": 60, "Cr 3d": 18, "Mn 3d": 9, "Te 5s": 4, "Ge 4s": 3, "Ge 4p": 3, "the rest": 3}, "states_at_the_fermi_level_per_eV_per_atom_of_its_element": {"Mn 3d": 0.25, "Cr 3d": 0.26, "Ge 4s": 0.1, "Ge 4p": 0.089, "Te 5s": 0.018, "Te 5p": 0.29}}, "structure": {"cell": {"a": 6.987, "c": 18.634}, "sites": [["Mn", "3a", 0, 0, 0], ["Cr", "3a", 0, 0, 0.193], ["Cr", "3a", 0, 0, 0.6894], ["Ge", "3a", 0, 0, 0.4951], ["Te", "9b", 0.0199, 0.6707, 0.2645], ["Te", "9b", 0.0374, 0.3549, 0.7619]], "relaxed_in": "r²SCAN+rVV10", "starting_structure": "a calculated one from the Alexandria database"}, "ground_state": {"method": "r²SCAN+rVV10", "program": "our DFT code", "energy_above_hull_meV_per_atom": 92, "magnetic_order": "ferromagnetic"}, "notes_on_the_results": {"notes": ["Part of Ge 4p lies far down, among the s bands, which pull its lower mark down to −11.5 eV, and can pull its centre too, which comes out at −4.63 eV, so neither is given as a value.", "Within 1.5 eV of the Fermi level the density of states, per eV and atom and averaged over about 0.1 eV, is highest (0.97) at +1.40 eV. Within 1.5 eV of the Fermi level it is lowest (0.26) at −0.10 eV."]}, "run_times": {"this_property": ["Our DFT code, r²SCAN+rVV10 single point with density of states (10 atoms, 6×6×6 k-mesh, 12×12×12 k-mesh for the density of states, spin-polarised): 4.9 min on 16 vCPUs (Intel Xeon)."]}}